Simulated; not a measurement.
{"formula": "ZnPd3O6", "space_group": "Cmmm", "property": "infrared spectrum", "method": {"name": "r²SCAN, from the harmonic vibrations at Γ and the Born charges", "program": "dft", "known_error": "In our tests of r²SCAN on 200 measured infrared and Raman lines of 41 crystals, half of the frequencies were within 1.6% and nine in ten within 7%, soft ones worst, but no intensity was compared with a measurement."}, "notes": ["By symmetry, the optical modes are 3Ag + 3B1g + B2g + 2B3g, seen in Raman spectra alone; 4B1u + 6B2u + 6B3u, seen in infrared spectra alone; and 2Au, seen in neither.", "Only a few kinds of bond are examined in naming a mode's motion, so it may also stretch others.", "The lines are at their harmonic, transverse frequencies. Stability away from Γ wasn't calculated. Intensities are areas, averaged over directions and for a mole of the formula as it's written. A relative one has the largest as 100, and is null where symmetry forbids the line. Brackets give the direction of the field that is absorbed. Only the main shares of the kinetic energy are given.", "The remaining notes are on the crystal's structure and ground state.", "The gap of an oxide of Zn, Cd, In or tetravalent Sn in r²SCAN is often half the real one."], "caution": "Some of these results are doubtful; see the notes after them.", "structure": {"cell": {"a": 7.117, "b": 9.905, "c": 3.112}, "sites": [["Zn", "2a", 0, 0, 0], ["Pd", "2b", 0.5, 0, 0], ["Pd", "4f", 0.25, 0.25, 0.5], ["O", "4j", 0, 0.15, 0.5], ["O", "8p", 0.2085, 0.3731, 0]], "relaxed_in": "r²SCAN", "starting_structure": "a calculated one from the Open Quantum Materials Database"}, "values": {"infrared_active_lines": 16, "strongest_line_cm-1": null}, "ground_state": {"method": "r²SCAN", "program": "dft", "energy_above_hull_meV_per_atom": 0, "magnetic_order": "none"}, "notes_on_the_results": {"notes": ["In r²SCAN the gap is only 0.29 eV, under the 0.3 eV that we ask of an infrared spectrum. So the spectrum's numbers are only as calculated, and none but the number of lines counts as a value.", "The Born charges, as means over directions and each element's atoms, are 2.47 for Zn, 2.08 for Pd and −1.45 for O. A line's dipole needn't follow from the mean Born charges, since their principal values run from 1.86 to 3.47 for Zn, from −1.03 to 5.35 for Pd and from −2.93 to −0.18 for O."]}, "run_times": {"this_property": ["r²SCAN DFPT Γ-point phonons, permittivity and Born charges with their ground state (10 atoms, 360 k-points, further k-points of its own for the field's response): 1.8 min on 16 vCPUs (AMD EPYC)."]}}